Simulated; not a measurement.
{"formula": "MgAl2SiN4", "space_group": "I-42m", "property": "point defect", "of": {"defect": "B on Si's site"}, "method": {"name": "r²SCAN supercell at one k-point, searched from several starting structures in PBEsol, corrected for its size, and set against HSE06's band edges", "program": "VASP 6.6.1, with our DFT code for the band edges and the permittivity, and pydefect 0.10.1 for the correction", "known_error": "Twenty-four acceptors' levels were 0.26 eV from measured ones on average, and mostly too deep, and localised holes were up to 0.8 eV too deep; formation energies were 0.5 eV off for Schottky and Frenkel pairs, nearly all in halides, and a like calculation of neutral oxygen vacancies was 0.8 eV off."}, "notes": ["Charges from +3 to −1 were calculated, in a supercell of 80 atoms whose images lie 9.5 Å apart. There, at one mean-value k-point, away from Γ, VASP relaxed 16 defect structures with PBEsol, and then, with r²SCAN, the best at each charge that the defect held. A relaxation stops, often at its first step in the second functional, once it is predicted to gain under 4 meV more in the first or 8 meV in the second, and that gain is counted. One that runs out of steps may have up to 50 meV left. The size correction (after Kumagai and Oba) uses a static permittivity of 7.8 to 8.6 by axis.", "Aligned by the mean electrostatic potential, HSE06's valence-band top lies 0.69 eV below r²SCAN's, and its conduction-band bottom 0.01 eV below r²SCAN's, whose gap is 3.80 eV with the supercell's settings. Unless it is said below, a deep level stays put while those edges move, so its depth changes by that edge's shift.", "N₂ is taken as no richer than at 1000 K and 1 bar, and all else is at 0 K.", "Each charge's spin was chosen at a k-point that splits degenerate levels, and in PBEsol unless another came close there, so a higher one may be the true one. This B has no valence electron left to give once the defect's charge is −1, so at +1 the further holes are on the host's atoms. Only the nearest neighbours are listed, so longer bonds may be left out. HSE06 often makes so wide a gap too narrow, by a few tenths of an eV or, in the widest, by over 2 eV, so levels may lie further from one edge or both than is given, and one just inside the true gap may be missed. The edges' error also passes into the formation energies of charged states, and of those with a shallow or localised carrier.", "The remaining notes are on the crystal's structure and ground state.", "The gap in r²SCAN is typically 20 to 30% too narrow, by our tests."], "caution": "Some of these results are doubtful; see the notes after them.", "values": {"host_band_gap_eV": 4.48, "stable_charges": [1, 0, -1], "further_charges_may_be_stable": true, "transition_levels": [{"charges": "+1/0", "above_valence_band_eV": null, "below_conduction_band_eV": null}, {"charges": "0/-1", "above_valence_band_eV": 1.73, "below_conduction_band_eV": 2.75, "kind": "hole localised at the defect"}], "formation_energy_with_fermi_level_at_valence_band_top_eV": {"+1": 2.06, "0": 2.99, "-1": 4.72}, "formation_energy_with_fermi_level_in_mid_gap_eV": 2.48, "growth_for_these_energies": {"favours_the_defect": "most", "chemical_potentials_from_elements_at_0_K_eV": {"B": -1.73, "Si": -2.57}, "in_equilibrium_with": ["the phases into which the crystal would decompose, in its place", "N₂ gas at 1000 K and 1 bar", "solid MgSiN₂ from the Materials Project", "solid BN from the Materials Project", "solid Mg₃N₂ from the Materials Project"]}, "unpaired_electrons": {"+1": null, "0": 1, "-1": 0}, "capture_of_a_carrier": {"charge_before": 0, "captures": "electron", "zero_phonon_line_eV": 2.75, "relaxation_energy_eV": 0.87, "mean_phonon_energy_meV": 87, "huang_rhys_factor": 10.0, "classical_barrier_to_nonradiative_capture_eV": 1.01, "emission_peak_if_radiative_eV": 1.88, "emission_width_at_300_K_eV": 0.67}}, "structure": {"cell": {"a": 4.466, "c": 8.417}, "sites": [["Mg", "2a", 0, 0, 0], ["Al", "4d", 0, 0.5, 0.25], ["Si", "2b", 0, 0, 0.5], ["N", "8i", 0.2211, 0.2211, 0.3737]], "relaxed_in": "r²SCAN", "starting_structure": "a calculated one from the Alexandria database"}, "ground_state": {"method": "r²SCAN", "program": "our DFT code", "energy_above_hull_meV_per_atom": 43, "magnetic_order": "none"}, "notes_on_the_results": {"notes": ["The level (+1/0) isn't settled, since if the localised hole comes out too deep, it comes out too near the valence band. The crossing (+1/−1) doesn't depend on that, and lies 1.33 eV above the valence-band top. At the level (0/−1) the hole is localised on a pair of N that were 2.60 Å apart. Its energy is taken from the orbital that it empties, in the distorted cell with that orbital filled, since r²SCAN would spread it out, and moves with the valence-band top from r²SCAN to HSE06.", "At a charge of −1, it has 4 N at 1.63 Å, where Si had 4 N at 1.75 Å. At a charge of +1, it has 4 N at 1.52 to 1.65 Å, where Si had 4 N at 1.75 Å, and lies 0.3 Å off the site, and two N have formed a bond of 1.63 Å. At a charge of +2, with one unpaired electron and 76% of the atoms' spin on two N, it has 4 N at 1.52 to 1.59 Å, where Si had 4 N at 1.75 Å, and two N have formed a bond of 1.65 Å. At a charge of 0 the defect has the localised hole. It is shared by two N, which close from 2.60 to 2.41 Å and hold 39% of its orbital each.", "These energies put the crystal 43 meV per atom above its competing phases of other formulas, so it is taken as level with them, which narrows the chemical potentials' range or fixes them.", "At a charge of 0 the defect can capture an electron from the conduction-band bottom, which frees 2.75 eV. The atoms then move, by 1.0 amu^½ Å in mass-weighted distance, and give 0.87 eV to phonons, so the emission peaks at 1.88 eV. Of that relaxation, 0.23 eV is the correction for the cell's size, mostly for the ions' polarisation beyond it. The motion and its forces are only those within the cell. By the forces that set off that motion, the phonons' mean energy is 87 meV, and so the Huang–Rhys factor is 10.0. That makes the band 0.65 eV wide at half its height in the cold, and 0.67 eV at 300 K. The two states' parabolas cross 1.0 eV up, which is the classical barrier to capture without light. Any error in HSE06's gap passes into these energies. Stiff modes rule the phonons' mean energy, so the Huang–Rhys factor is a lower bound. In our tests in GaN, this method's emission peaks were 0.15 to 0.9 eV too low.", "The spin isn't settled, since with two unpaired electrons the charge of +1 lies only about 0.07 eV higher than with none.", "At a charge of +2 the last hole lies on the host, is repelled by the defect, and is bound by less than the valence-band top moves from r²SCAN to HSE06, so that charge isn't counted. By this method a hole also traps itself in the perfect crystal, by 0.37 eV, so no more than the rest of its depth binds it to the defect. Whether a charge more positive than +1 is stable isn't known, since that turns on an energy that this method can't give.", "These numbers aren't settled, and are only for information. With the Fermi level at the valence-band top, the formation energy came out at 3.69 eV at a charge of +3 and 1.82 eV at +2. Counted from the valence-band top, the runs put the level (+2/+1) at 0.25 eV and the level (+1/0) at 0.93 eV."]}, "run_times": {"this_property": ["Our DFT code, r²SCAN single point (8 atoms, 5×5×5 k-mesh): 6 s on 4 vCPUs (AMD EPYC).", "Our DFT code, HSE06 single point with band energies (8 atoms, 75 k-points, bands at 4 k-points): 20 s on 16 vCPUs (AMD EPYC).", "Our DFT code, r²SCAN single point with band energies (8 atoms, 245 k-points, bands at 4 k-points): 7 s on 4 vCPUs (AMD EPYC).", "Our DFT code, r²SCAN DFPT Γ-point phonons, permittivity and Born charges with their ground state (8 atoms, 5×5×5 k-mesh, further k-points of its own for the field's response): 16 s on 4 vCPUs (Intel Xeon 6975P-C).", "pydefect, finite-size charge corrections, 22 runs: 2 to 3 s each on 4 vCPUs (AMD EPYC), summing to 53 s.", "Its runs, timed or not, include those on the perfect crystal, and any on an element, but not those behind its hull of competing phases."]}}